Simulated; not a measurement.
{"property": "binding energies and charge levels of a defect pair", "host": "wurtzite BeO", "formula": "BeO", "space_group": "P6_3mc", "defect": "Li on a site of Be next to a vacancy of Be", "symbol": "Li_Be–v_Be", "method": "The defects' values and the gaps are calculated by DFT, and not measured. The main ones are the hybrid HSE06's, with PBE0's and r²SCAN's beside them where those were obtained. The program is the DFT code, a plane-wave PAW code, at 420 eV, with one mean-value k-point in each supercell. In every functional the cell is held at r²SCAN's lattice, and the host's sites and the distances between them are r²SCAN's. At each charge r²SCAN relaxed many starts in the small cell (sites, bonds made or broken, spins and random moves), and the best of those in the main cell. HSE06 then relaxed the best few at the charges that might be stable, with further starts where a carrier might settle on one atom. PBE0, whose gap is wider, relaxed HSE06's lowest states again. Charged cells have Kumagai and Oba's correction (Phys. Rev. B 89, 195205), by our own code, with the static permittivity. Band edges are the perfect crystal's in the same functional, a hybrid's from a coarse mesh plus r²SCAN's change to a fine one, and they aren't shifted to the measured gap. As a check of the size, r²SCAN's lowest structures were relaxed again in the large cell. There is no spin–orbit coupling, dispersion term or vibrational energy. Each run's spin is collinear and fixed. Open shells with no net spin were tried only on dangling bonds in a covalent crystal, or where some moments had turned over by themselves. Holes on separate anions were mostly tried only with parallel spins, so their net spin is undecided.", "known_error": "Against 60 measured levels of pairs, most of them in Si and none a deep one in an oxide, this method's HSE06 missed by 0.09 eV on average and by at most 0.42, so close levels or spins may be in the wrong order, and 14 of the 60 came out metastable or at or beyond a band's edge. Against 18 measured binding energies HSE06 missed by 0.21 eV on average and by at most 0.74, nearly always binding too strongly. Other functionals' values weren't checked against measurements. Levels in wide-gap oxides and nitrides are probably less sure, since they move with the share of exact exchange. The large cell moved about 95% of r²SCAN's levels and bindings by 0.09 eV or less, though it tends to move a layered host's further. Searching 61 defects again, with three times the random moves, found a lower state in HSE06 for 5 of them, by 0.2 to 0.5 eV, and at 7 of 183 stable charges.", "definitions": "The two parts are nearest neighbours of their kinds of site, and an interstitial lies beside its partner or on an atom beside it. A binding energy is the separate parts' energy less the pair's, so it's positive where they attract. At a fixed charge the parts share it in the cheapest way that their counted states allow, which may leave a hole (h⁺) or an electron (e⁻) to the crystal. At a given Fermi level each has its own stable charge, and electrons come and go at that level. A neutral defect is the lowest of its neutral state and its charged ones with their carriers given to the crystal, at the band's edge or self-trapped. Each charge has the lowest sites, shape and spin that were found for it, so a level may join states on unlike sites. Levels are thermodynamic. Stable charges, structures and unlabelled values are HSE06's. A level at or just beyond an edge is of a localised state, and may lie inside the real gap, above all where HSE06's is too narrow. Another functional's values are for the same charges, from its own valence band, and may lie outside its own gap. They're left out where no such state was obtained in it, or its lowest isn't counted. A state isn't counted if a carrier has over 30% of its weight spread on the far half of the atoms, so shallow, hydrogen-like levels are missing, and such a donor or acceptor shows as charged across the gap. Nor is one in which the host breaks down at an extreme charge, by joining its anions with more holes than the parts bring or by further atoms leaving their sites, though most that have a milder charge's shape do count, as do most pairs with v_O at +2. Such states weren't searched in full. A state's energy is its cell's less the perfect cell's, with its electrons exchanged at the valence band's top and no reservoir for its atoms. Its nearest atoms are in Å from its middle. An atom's moment is the spin in its share of the cell, which can be a neighbour's dangling bond's. A small v is a vacancy.", "notes_with_values_in_HSE06_unless_they_name_another_method": ["Some of these results are doubtful; see the notes after them."], "band_gap_eV": {"HSE06": 9.58, "PBE0": 10.33, "r2SCAN": 8.55}, "binding_energies": {"at_fixed_charge": [{"reaction": "Li_Be(+1) + v_Be(+1) → Li_Be–v_Be(+2)", "binding_eV": {"HSE06": 0.24, "PBE0": 0.27}}, {"reaction": "Li_Be(0) + v_Be(+1) → Li_Be–v_Be(+1)", "binding_eV": {"HSE06": 0.27, "PBE0": 0.27, "r2SCAN": 0.18, "r2SCAN_in_the_large_cell": 0.16}}, {"reaction": "Li_Be(-1) + v_Be(+1) → Li_Be–v_Be(0)", "binding_eV": {"HSE06": 0.76, "PBE0": 0.76, "r2SCAN": 0.69, "r2SCAN_in_the_large_cell": 0.68}}, {"reaction": "Li_Be(-1) + v_Be(0) → Li_Be–v_Be(-1)", "binding_eV": {"HSE06": 0.39, "PBE0": 0.39, "r2SCAN": 0.21, "r2SCAN_in_the_large_cell": 0.21}}, {"reaction": "Li_Be(-1) + v_Be(-1) → Li_Be–v_Be(-2)", "binding_eV": {"HSE06": -0.22, "PBE0": -0.22, "r2SCAN": -0.4, "r2SCAN_in_the_large_cell": -0.41}}, {"reaction": "Li_Be(-1) + v_Be(-2) → Li_Be–v_Be(-3)", "binding_eV": {"HSE06": -1.18, "PBE0": -1.18, "r2SCAN": -1.2, "r2SCAN_in_the_large_cell": -1.21}}], "by_fermi_level_in_HSE06": [{"fermi_level": "the valence band's top", "reaction": "Li_Be(+1) + v_Be(+1) → Li_Be–v_Be(+2)", "binding_eV": {"HSE06": 0.24}}, {"fermi_level": "mid-gap", "reaction": "Li_Be(-1) + v_Be(-2) → Li_Be–v_Be(-3)", "binding_eV": {"HSE06": -1.18}}, {"fermi_level": "the conduction band's bottom", "reaction": "Li_Be(-1) + v_Be(-2) → Li_Be–v_Be(-3)", "binding_eV": {"HSE06": -1.18}}], "between_neutral_defects_in_HSE06": {"binding_eV": {"HSE06": 1.07}, "with_their_carriers_in_the_crystal": []}, "further_apart_in_r2SCAN": {"charge": -3, "about": "Some pairings beyond nearest neighbours, on the nearest pair's kinds of site, each relaxed once at its spin, with no search. A negative energy means that it's bound more strongly.", "pairings": [{"sites_apart_Å": 3.8, "energy_above_the_nearest_pair_eV": {"r2SCAN": -0.22}}, {"sites_apart_Å": 3.8, "energy_above_the_nearest_pair_eV": {"r2SCAN": -0.2}}]}}, "stable_charges_in_HSE06": [2, 1, 0, -1, -2, -3], "charge_transition_levels": [{"transition": "(+2/+1)", "above_valence_band_eV": {"HSE06": 0.07, "PBE0": 0.47}, "below_conduction_band_in_HSE06_eV": 9.51}, {"transition": "(+1/0)", "above_valence_band_eV": {"HSE06": 0.4, "PBE0": 0.77, "r2SCAN": -0.15, "r2SCAN_in_the_large_cell": -0.13}, "below_conduction_band_in_HSE06_eV": 9.18}, {"transition": "(0/-1)", "above_valence_band_eV": {"HSE06": 1.56, "PBE0": 1.94, "r2SCAN": 0.95, "r2SCAN_in_the_large_cell": 0.94}, "below_conduction_band_in_HSE06_eV": 8.01}, {"transition": "(-1/-2)", "above_valence_band_eV": {"HSE06": 2.38, "PBE0": 2.77, "r2SCAN": 1.72, "r2SCAN_in_the_large_cell": 1.73}, "below_conduction_band_in_HSE06_eV": 7.19}, {"transition": "(-2/-3)", "above_valence_band_eV": {"HSE06": 3.34, "PBE0": 3.73, "r2SCAN": 2.65, "r2SCAN_in_the_large_cell": 2.65}, "below_conduction_band_in_HSE06_eV": 6.24}], "parts_alone": {"Li_Be": {"stable_charges_in_HSE06": [1, 0, -1], "charge_transition_levels": [{"transition": "(+1/0)", "above_valence_band_eV": {"HSE06": 0.1, "PBE0": 0.47, "r2SCAN": -0.18, "r2SCAN_in_the_large_cell": -0.15}, "below_conduction_band_in_HSE06_eV": 9.48}, {"transition": "(0/-1)", "above_valence_band_eV": {"HSE06": 0.88, "PBE0": 1.26, "r2SCAN": 0.36, "r2SCAN_in_the_large_cell": 0.39}, "below_conduction_band_in_HSE06_eV": 8.69}]}, "v_Be": {"stable_charges_in_HSE06": [1, 0, -1, -2], "charge_transition_levels": [{"transition": "(+1/0)", "above_valence_band_eV": {"HSE06": 1.19, "PBE0": 1.57, "r2SCAN": 0.47, "r2SCAN_in_the_large_cell": 0.46}, "below_conduction_band_in_HSE06_eV": 8.38}, {"transition": "(0/-1)", "above_valence_band_eV": {"HSE06": 1.77, "PBE0": 2.15, "r2SCAN": 1.11, "r2SCAN_in_the_large_cell": 1.11}, "below_conduction_band_in_HSE06_eV": 7.8}, {"transition": "(-1/-2)", "above_valence_band_eV": {"HSE06": 2.38, "PBE0": 2.77, "r2SCAN": 1.85, "r2SCAN_in_the_large_cell": 1.85}, "below_conduction_band_in_HSE06_eV": 7.19}]}}, "states": [{"method": "HSE06", "charge": 3, "stable_for_fermi_levels_eV": null, "net_spin_μB": 4, "structure": "One Li lies on a 4-fold site of Be, with 4 O at 1.74 to 2.01 Å. A 4-fold site of Be is empty, 2.71 Å from the Li. Of the host's other atoms, these have drawn together: O–O from 2.69 to 1.48 Å. Of the host's other atoms, these have drawn apart: O–Be from 1.64 to 2.56 Å. Its largest moments, in μB, are 0.85 on O, 0.85 on O, 0.83 on O and 0.71 on O.", "energy_eV": {"HSE06": -5.157}, "of_which_Kumagai_Oba_correction_eV": 1.763}, {"method": "HSE06", "charge": 2, "stable_for_fermi_levels_eV": [0.0, 0.07], "net_spin_μB": 1, "structure": "One Li lies on a 4-fold site of Be, with 3 O at 1.78 to 1.80 Å. A 4-fold site of Be is empty, 2.69 Å from the Li. Of the host's other atoms, these have drawn together: O–O from 2.69 to 1.49 Å. Of the host's other atoms, these have drawn apart: O–Be from 1.64 to 2.58 Å. Its largest moments, in μB, are -0.85 on O, 0.83 on O and 0.81 on O. With opposed moments it may be a broken-symmetry stand-in, in which case the true spin state and the gaps to other spins may differ.", "energy_eV": {"HSE06": -5.63}, "of_which_Kumagai_Oba_correction_eV": 0.726, "nearest_atoms": ["Li -0.67 -1.16 -0.01", "O -0.83 1.11 -0.63", "O 0.80 -1.99 -0.57", "O -2.16 -1.99 -0.56", "O -0.69 -1.15 1.79", "O 2.22 0.29 -0.60", "O 0.67 1.16 1.92", "O 0.78 2.97 -0.62"], "next_state_found": {"method": "HSE06", "higher_by_eV": {"HSE06": 0.04}, "net_spin_μB": 5, "structure": "One Li lies on a 4-fold site of Be, with 4 O at 1.74 to 2.17 Å. A 4-fold site of Be is empty, 2.50 Å from the Li. Its largest moments, in μB, are 0.87 on O, 0.85 on O, 0.85 on O, 0.85 on O and 0.76 on O."}}, {"method": "HSE06", "charge": 1, "stable_for_fermi_levels_eV": [0.07, 0.4], "net_spin_μB": 4, "structure": "One Li lies 0.45 Å from a 4-fold site of Be, with 4 O at 1.74 to 2.28 Å. A 4-fold site of Be is empty, 2.33 Å from the Li. Its largest moments, in μB, are 0.77 on O, 0.76 on O, 0.73 on O, 0.61 on O and 0.60 on O.", "energy_eV": {"HSE06": -5.565}, "of_which_Kumagai_Oba_correction_eV": 0.143, "nearest_atoms": ["Li -0.67 -0.39 0.87", "O -0.67 -2.13 0.75", "O -2.18 0.49 0.75", "O 0.85 0.49 0.91", "O 2.13 -0.44 -1.43", "O 0.68 2.07 -1.43", "O -0.83 -0.48 -1.40", "O -0.67 -0.39 3.20"], "next_state_found": {"method": "HSE06", "higher_by_eV": {"HSE06": 0.08}, "net_spin_μB": 4, "structure": "One Li lies on a 4-fold site of Be, with 4 O at 1.73 to 2.05 Å. A 4-fold site of Be is empty, 2.62 Å from the Li. Its largest moments, in μB, are 0.80 on O, 0.77 on O, 0.75 on O, 0.75 on O and 0.37 on O."}}, {"method": "HSE06", "charge": 0, "stable_for_fermi_levels_eV": [0.4, 1.56], "net_spin_μB": 3, "structure": "One Li lies on a 4-fold site of Be, with 4 O at 1.78 to 1.83 Å. A 4-fold site of Be is empty, 2.69 Å from the Li. Its largest moments, in μB, are 0.81 on O, 0.78 on O, 0.54 on O and 0.54 on O.", "energy_eV": {"HSE06": -5.169}, "of_which_Kumagai_Oba_correction_eV": 0, "nearest_atoms": ["Li 0.00 -0.81 1.07", "O -1.43 1.66 -1.64", "O 1.44 1.66 -1.64", "O 0.00 0.97 0.70", "O -1.50 -1.61 0.53", "O 1.50 -1.60 0.53", "O 0.00 -0.73 2.90", "O 0.00 -0.94 -1.65"], "next_state_found": {"method": "HSE06", "higher_by_eV": {"HSE06": 0.13}, "net_spin_μB": 1, "structure": "One Li lies on a 4-fold site of Be, with 4 O at 1.78 to 1.83 Å. A 4-fold site of Be is empty, 2.70 Å from the Li. Its largest moments, in μB, are -0.86 on O, 0.79 on O, 0.48 on O and 0.47 on O. With opposed moments it may be a broken-symmetry stand-in, in which case the true spin state and the gaps to other spins may differ."}}, {"method": "HSE06", "charge": -1, "stable_for_fermi_levels_eV": [1.56, 2.38], "net_spin_μB": 2, "structure": "One Li lies on a 4-fold site of Be, with 4 O at 1.79 to 1.83 Å. A 4-fold site of Be is empty, 2.69 Å from the Li. Its largest moments, in μB, are 0.84 on O and 0.83 on O.", "energy_eV": {"HSE06": -3.605}, "of_which_Kumagai_Oba_correction_eV": 0.306, "nearest_atoms": ["Li -0.70 0.41 1.07", "O 0.68 -2.09 -1.62", "O 2.15 0.45 -1.62", "O -0.63 2.11 0.53", "O -2.14 -0.50 0.53", "O 0.84 -0.48 0.73", "O -0.63 0.37 2.90", "O -0.83 0.48 -1.65"], "next_state_found": {"method": "HSE06", "higher_by_eV": {"HSE06": 0.11}, "net_spin_μB": 2, "structure": "One Li lies on a 4-fold site of Be, with 4 O at 1.77 to 1.83 Å. A 4-fold site of Be is empty, 2.70 Å from the Li. Its largest moments, in μB, are 0.84 on O and 0.81 on O."}}, {"method": "HSE06", "charge": -2, "stable_for_fermi_levels_eV": [2.38, 3.34], "net_spin_μB": 1, "structure": "One Li lies on a 4-fold site of Be, with 4 O at 1.78 to 1.89 Å. A 4-fold site of Be is empty, 2.62 Å from the Li. Its largest moments, in μB, are 0.84 on O.", "energy_eV": {"HSE06": -1.223}, "of_which_Kumagai_Oba_correction_eV": 1.104, "nearest_atoms": ["Li -0.70 0.40 1.04", "O -2.16 -0.50 0.56", "O -0.65 2.12 0.56", "O 0.85 -0.49 0.78", "O 2.19 0.46 -1.59", "O 0.70 -2.12 -1.59", "O -0.81 0.47 -1.58", "O -0.64 0.37 2.92"], "next_state_found": {"method": "HSE06", "higher_by_eV": {"HSE06": 0.33}, "net_spin_μB": 1, "structure": "One Li lies between the sites, with 6 O at 1.77 to 2.29 Å and 2 Be at 2.07 to 2.27 Å. A 4-fold site of Be is empty, 1.47 Å from the Li. A 4-fold site of Be is empty, 1.47 Å from the Li. The two empty sites are 2.69 Å apart. Its largest moments, in μB, are 0.85 on O."}}, {"method": "HSE06", "charge": -3, "stable_for_fermi_levels_eV": [3.34, 9.58], "net_spin_μB": 0, "structure": "One Li lies on a 4-fold site of Be, with 4 O at 1.81 to 1.88 Å. A 4-fold site of Be is empty, 2.51 Å from the Li. Of the host's other atoms, these have drawn together: O–Be from 2.72 to 1.64 Å, Be–Be from 2.68 to 2.18 Å and Be–Be from 2.68 to 2.18 Å. Of the host's other atoms, these have drawn apart: Be–O from 1.65 to 2.64 Å.", "energy_eV": {"HSE06": 2.114}, "of_which_Kumagai_Oba_correction_eV": 2.329, "nearest_atoms": ["Li -0.64 0.37 -1.01", "O -0.85 0.49 0.78", "O 0.79 -0.46 -1.74", "O 0.66 -0.38 2.83", "O 2.15 0.50 0.42", "O 0.64 -2.11 0.41", "O -2.17 -0.44 -1.73", "O -0.71 2.10 -1.74", "Be -0.62 0.36 2.40"], "next_state_found": {"method": "HSE06", "higher_by_eV": {"HSE06": 0.42}, "net_spin_μB": 0, "structure": "One Li lies on a 4-fold site of Be, with 4 O at 1.72 to 1.92 Å. A 4-fold site of Be is empty, 2.57 Å from the Li."}}], "search": {"charges_tried": [-5, -4, -3, -2, -1, 0, 1, 2, 3], "r2SCAN_relaxations_in_the_small_cell": 636, "r2SCAN_relaxations_in_the_main_cell": 70, "HSE06_relaxations": 36}, "host_crystal": {"lattice": "relaxed in r²SCAN", "primitive_cell_Å": ["2.6903 0.0000 0.0000", "-1.3452 2.3299 0.0000", "0.0000 0.0000 4.3696"], "atoms_Å": ["Be 0.0000 1.5532 0.0005", "Be 1.3452 0.7766 2.1854", "O 0.0000 1.5532 1.6512", "O 1.3452 0.7766 3.8360"], "static_permittivity_in_r2SCAN_xx_yy_zz": [6.7, 6.7, 7.5], "supercells": {"small": {"atoms": 104, "nearest_image_Å": 9.7}, "main": {"atoms": 224, "nearest_image_Å": 12.5, "matrix": [[-3, -5, 1], [-5, -3, -1], [4, 1, -2]], "k_point": [0.105, -0.188, -0.333]}, "large": {"atoms": 456, "nearest_image_Å": 16}}}, "notes_on_the_results": {"notes_with_values_in_HSE06_unless_they_name_another_method": ["Li_Be–v_Be(+2) is metastable: in r²SCAN the same atoms are 1.41 eV lower as another defect, which isn't counted and wasn't itself searched. There: One O lies 0.30 Å from a 4-fold site of Be, with 2 O at 1.43 to 1.49 Å. One Li lies on a 4-fold site of Be, with 3 O at 1.76 to 1.77 Å. A 4-fold site of O is empty, 1.64 Å from the O and 1.73 Å from the Li. Those two atoms are 2.82 Å apart. Its largest moments, in μB, are 0.68 on O and 0.16 on O.", "Li_Be–v_Be(+2) has another spin within 0.1 eV, so its spin is undecided.", "Li_Be–v_Be(+2) has more bonds between the host's anions than at -3, so its further holes may be held by the rearranged host as much as by the defect.", "Li_Be–v_Be(+1) is metastable: in r²SCAN the same atoms are 0.43 eV lower as another defect, which isn't counted and wasn't itself searched. There: One O lies 0.52 Å from a 4-fold site of Be, with 2 O at 1.45 to 1.48 Å. One Li lies on a 4-fold site of Be, with 3 O at 1.78 to 1.80 Å. A 4-fold site of O is empty, 1.54 Å from the O and 1.63 Å from the Li. Those two atoms are 2.37 Å apart.", "Li_Be–v_Be(+1) has another spin within 0.1 eV, so its spin is undecided.", "In r²SCAN, at some Fermi levels, the atoms of Li_Be–v_Be are lower as another defect of charge +2, which isn't counted. There: One O lies 0.30 Å from a 4-fold site of Be, with 2 O at 1.43 to 1.49 Å. One Li lies on a 4-fold site of Be, with 3 O at 1.76 to 1.77 Å. A 4-fold site of O is empty, 1.64 Å from the O and 1.73 Å from the Li. Those two atoms are 2.82 Å apart. Its largest moments, in μB, are 0.68 on O and 0.16 on O."]}, "run_times": ["search of many r²SCAN relaxations, four at a time, in the small cell, 13 runs (103 to 104 atoms): 575 to 1,683 s each on 16 vCPUs (AMD EPYC).", "r²SCAN relaxation, in the main cell, 73 runs: 31 to 287 s each on 8 vCPUs (AMD EPYC).", "HSE06 band edges, in the primitive cell (4 atoms): 8 s on 32 vCPUs (AMD EPYC).", "r²SCAN band edges, in the primitive cell, 2 runs (4 atoms): 6 to 8 s each on 32 vCPUs (AMD EPYC).", "HSE06 relaxation, in the main cell, 37 runs: 5 to 21 s each on one H100.", "r²SCAN relaxation, in the large cell, 7 runs: 4 to 10 s each on one H100.", "PBE0 relaxation, in the main cell, 7 runs: 5 to 10 s each on one H100.", "PBE0 band edges, in the primitive cell (4 atoms): 6 s on 32 vCPUs (AMD EPYC)."]}